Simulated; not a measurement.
{"formula": "Bi2Ge3Te6", "space_group": "R3m", "property": "Bader charges", "method": {"name": "r²SCAN+rVV10, with Bader's analysis of the density", "program": "our DFT code", "known_error": "In our tests on over 100 crystals, our DFT code's and VASP's mean charges of an element differed by 0.01 e in the median, and by about 0.3 e at most, in perchlorates, where our DFT code's match a calculation with all the electrons."}, "notes": ["Sites are numbered by element in the order of the structure's list, and are given only where an element's atoms differ by 0.05 e or more.", "A Bader charge is not an oxidation state: in a salt it's usually smaller, and in an alloy it also counts how the atoms share the space.", "Our own script averages the atoms' charges, and gives any maximum of the density on a bond between two like atoms of a non-metal or metalloid to those atoms.", "Electrons between the atoms, as in an electride, count as an atom's unless the density has a maximum there.", "The values leave out spin–orbit coupling.", "The remaining notes are on the crystal's structure and ground state.", "A real form can lie above another if it is made at high pressure or temperature. DFT can also misrank two forms, as r²SCAN puts rutile above anatase, and hcp Co above bcc."], "caution": "The crystal's structure or ground state is in some doubt; see the notes after the results.", "values": {"mean_charges_e": {"Bi": 0.7, "Ge": 0.36, "Te": -0.41}, "charges_of_unlike_sites_e": {"Te1": -0.34, "Te2": -0.31, "Te3": -0.43, "Te4": -0.64, "Te5": -0.35, "Te6": -0.4}, "mean_basin_volumes_Å3": {"Bi": 26.9, "Ge": 21.8, "Te": 36.1}}, "structure": {"cell": {"a": 4.242, "c": 64.659}, "sites": [["Bi", "3a", 0, 0, 0], ["Bi", "3a", 0, 0, 0.2679], ["Ge", "3a", 0, 0, 0.4504], ["Ge", "3a", 0, 0, 0.5398], ["Ge", "3a", 0, 0, 0.7281], ["Te", "3a", 0, 0, 0.0831], ["Te", "3a", 0, 0, 0.185], ["Te", "3a", 0, 0, 0.3615], ["Te", "3a", 0, 0, 0.6343], ["Te", "3a", 0, 0, 0.8051], ["Te", "3a", 0, 0, 0.9067]], "relaxed_in": "r²SCAN+rVV10", "starting_structure": "a calculated one from the Materials Project"}, "ground_state": {"method": "r²SCAN+rVV10", "program": "our DFT code", "energy_above_hull_meV_per_atom": 58, "magnetic_order": "none"}, "notes_on_the_results": {"notes": ["The remaining notes are on the crystal's structure and ground state.", "Another structure of this formula, one built by analogy with a form of Ge₃As₂Te₆, in space group R-3m, lies 15 meV per atom below the crystal.", "The ground state's bands, in r²SCAN+rVV10, touch or overlap only slightly, and that functional can close a real gap."]}, "run_times": {"this_property": ["Our DFT code, r²SCAN+rVV10 single point with Bader charges (11 atoms, 361 k-points): 31 s on 16 vCPUs (AMD EPYC)."]}}